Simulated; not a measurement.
{"formula": "KDyS2", "space_group": "R-3m", "property": "self-trapping of a carrier as a small polaron", "of": {"carrier": "electron"}, "method": {"name": "r²SCAN+rVV10 supercell at one k-point, searched from several distortions in PBEsol, with the carrier's self-interaction avoided by taking its energy from an orbital of the distorted, neutral cell and its forces from a run with a twentieth of it", "program": "VASP 6.6.1, with our DFT code for the permittivities", "known_error": "In 34 cases in oxides and halides, of which only three were free holes, it agreed with measurement on whether a carrier traps itself."}, "notes": ["A starting distortion around a single atom was calculated for Dy, and for no other element. The 4f shell of Dy is frozen, so the electron can't go into it here. If it does in the real crystal, it is trapped more deeply.", "The remaining notes are on the crystal's structure and ground state.", "Dy is calculated as trivalent, with its 4f electrons held in the core, so their moment and levels are left out. Its PAW file is pslibrary's, regenerated with an added f projector that was set by agreement with VASP.", "The gap in r²SCAN+rVV10 is usually too narrow, but the 4f levels that are left out, above all Pr's and Tb's, can really lie inside a wide gap, and make the real one narrower still."], "caution": "The crystal's structure or ground state is in some doubt; see the notes after the results.", "structure": {"cell": {"a": 4.016, "c": 21.791}, "sites": [["K", "3a", 0, 0, 0], ["Dy", "3b", 0, 0, 0.5], ["S", "6c", 0, 0, 0.2347]], "relaxed_in": "r²SCAN+rVV10", "starting_structure": "a measured one from the Crystallography Open Database"}, "values": {"trapping_energy_eV": 0.0}, "ground_state": {"method": "r²SCAN+rVV10", "program": "our DFT code", "energy_above_hull_meV_per_atom": 0, "magnetic_order_without_4f_moments": "none"}, "notes_on_the_results": {"notes": ["The supercell has 48 atoms, and its images lie 11.1 Å apart. In that cell, at one mean-value k-point, away from Γ, VASP relaxed two starting distortions with PBEsol, in which none bound the electron, and then the likeliest of them with r²SCAN+rVV10. In r²SCAN+rVV10, at that k-point, the undistorted cell's lowest empty orbital is 85% on Dy, 10% on S and 6% on K, counting only what lies within spheres about the atoms, which would miss much of it if it is s-like.", "No self-trapped electron was found. From the likeliest starting structure it spread too far to count as localised in both functionals, even when the forces that it exerts on the atoms were artificially increased. So the trapping energy is given as 0. A large polaron, wider than the cell, isn't ruled out.", "The remaining notes are on the crystal's structure and ground state.", "Learned potentials relaxed some other structures of this formula and put them higher, and DFT didn't calculate them, so one may still be lower."]}, "run_times": {"this_property": ["Our DFT code, r²SCAN single point, 2 runs (4 atoms): 6 s (108 k-points) and 8 s (400 k-points) on 4 vCPUs (AMD EPYC).", "Our DFT code, r²SCAN single point with band energies, 2 runs (4 atoms, 108 k-points): 6 s (bands at 8 k-points) and 8 s (bands at 68 k-points) on 4 vCPUs (AMD EPYC).", "Our DFT code, r²SCAN DFPT Γ-point phonons, permittivity and Born charges with their ground state (4 atoms, 108 k-points, 256-point k-mesh for the field's response in a reduced basis, 400-point k-mesh for the sum of the electric susceptibility): 2.8 min on 4 vCPUs (AMD EPYC)."]}}